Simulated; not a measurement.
{"formula": "Y2Ir3ZnSi4", "space_group": "P-4m2", "property": "orbital make-up of the electronic states", "method": {"name": "r²SCAN, with Löwdin's projections of the states", "program": "our DFT code", "known_error": "In our tests on 61 crystals, our DFT code and VASP agreed within 0.05 eV on a centre and 1 point on a share nine times in ten, but another choice of orbitals often changes a share by 10 to 60% of itself, and typically moves a centre by 0.1 eV, or by 0.3 for an early metal's d and 0.7 for a metal's p."}, "notes": ["Our DFT code projects the states on free atoms' orbitals, made orthogonal by Löwdin's method, and our own script averages over energy, so counts and shares are approximate.", "A shell's centre is the mean energy of the middle 80% of its filled states, over all its element's atoms, and its marks are the means around their 10% and 90% points. Its count includes its share of the bonds, so a formally empty shell has one too.", "In our tests against measurement (in arXiv:1505.05245 and arXiv:2007.11150), r²SCAN put the d states of Zn and Cd 1.6 to 3.2 eV too high.", "Energies are from the Fermi level, and states are counted down to −12 eV, or −17 for Y 4d, Zn 3d and Si 3p. A shell may have gaps between its marks, so its centre is a mean and needn't be a level. Weight in a distant band can pull a mark far out, and the centre too.", "Densities of states are of both spins, and are converged to about 5%, except beside narrow peaks and in dips. Those at the Fermi level are averaged over about 0.1 eV, so beside a steep edge they take in its tail.", "The rest of the states lies in shells that aren't named, such as most elements' outer s, or in no orbital, as between the atoms. Most metals' empty p shells aren't projected on, so their neighbours' counts and shares take in part of that weight.", "The d shell of Y is wide enough to take in part of the neighbours' states, so its weight in the filled states and at the Fermi level can be too high.", "These states are calculated without spin–orbit coupling, which would split Ir 5d."], "values": {"filled_shells": {"Y 4d": {"electrons_per_atom": 2.2, "centre_eV": -2.84, "lower_mark_eV": -8.1, "upper_mark_eV": -0.3}, "Ir 5d": {"electrons_per_atom": 8.2, "centre_eV": -3.38, "lower_mark_eV": -5.9, "upper_mark_eV": -1.2}, "Zn 3d": {"electrons_per_atom": 9.9, "centre_eV": -7.88, "lower_mark_eV": -8.3, "upper_mark_eV": -7.3}, "Si 3p": {"electrons_per_atom": 2.9, "centre_eV": -4.05, "lower_mark_eV": -7.3, "upper_mark_eV": -0.7}}, "states_at_the_fermi_level_per_eV_per_atom": 0.45, "mean_states_per_eV_per_atom_in_ranges_from_the_fermi_level": {"−1.5 to 0 eV": 0.53, "−0.3 to 0 eV": 0.48, "0 to 0.3 eV": 0.42, "0 to 1.5 eV": 0.33}, "shares_at_the_fermi_level_percent": {"Ir 5d": 34, "Si 3p": 28, "Y 4d": 26, "the rest": 11}, "states_at_the_fermi_level_per_eV_per_atom_of_its_element": {"Y 4d": 0.58, "Ir 5d": 0.51, "Zn 3d": 0.021, "Si 3p": 0.31}}, "structure": {"cell": {"a": 4.089, "c": 10.019}, "sites": [["Y", "2g", 0, 0.5, 0.2548], ["Ir", "1a", 0, 0, 0], ["Ir", "2g", 0, 0.5, 0.6255], ["Zn", "1b", 0.5, 0.5, 0], ["Si", "1c", 0.5, 0.5, 0.5], ["Si", "1d", 0, 0, 0.5], ["Si", "2g", 0, 0.5, 0.8604]], "relaxed_in": "r²SCAN", "starting_structure": "a calculated one from the Alexandria database"}, "ground_state": {"method": "r²SCAN", "program": "our DFT code", "energy_above_hull_meV_per_atom": 64, "magnetic_order": "none"}, "notes_on_the_results": {"notes": ["Within 1.5 eV of the Fermi level the density of states, per eV and atom and averaged over about 0.1 eV, is highest (0.65) at −0.75 eV. Within 1.5 eV of the Fermi level it is lowest (0.24) at +1.35 eV."]}, "run_times": {"this_property": ["Our DFT code, r²SCAN single point with density of states (10 atoms, 324 k-points, 1,792-point k-mesh for the density of states): 25 s on 16 vCPUs (AMD EPYC)."]}}